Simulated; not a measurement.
{"material": "amorphous Hf₆₁La₃₁Zr₈ oxide", "nominal_atomic_percent": {"Hf": 21.44, "La": 10.9, "O": 64.85, "Zr": 2.81}, "how_its_cells_were_made": "The learned potential PET-MAD-S 1.6 cooled 6 melts of about 99 atoms (starting temperature 4200 to 4500 K) at 97 to 280 K/ps, with its pressure corrected to DFT's, to 45% of their starting temperature, and then to 300 K in a few ps. VASP, in r²SCAN+rVV10 without spin, then relaxed each glass's atoms and volume at 0 K. Springs kept the hot anions from pairing. So fast a quench leaves more disorder than a real glass has, and the composition may really crystallise or unmix.", "cell": "Number 2 of 6. One cell's values scatter about the glass's.", "atoms_in_the_cell": {"Hf": 22, "La": 12, "O": 66, "Zr": 2}, "structure": {"method": "A learned potential's quench, last relaxed in r²SCAN+rVV10 by our DFT code.", "cubic_cell_side_angstrom": 11.27, "positions_angstrom": {"Hf": [[5.62, 10.05, 10.18], [9.21, 2.02, 7.57], [1.48, 6.43, 4.79], [3.17, 3.96, 3.0], [9.51, 8.04, 3.89], [0.38, 2.45, 1.64], [4.29, 5.41, 6.22], [3.64, 4.12, 11.16], [2.5, 1.02, 3.84], [6.9, 8.91, 1.67], [1.83, 9.45, 4.6], [10.92, 8.1, 7.48], [8.78, 2.12, 3.16], [5.09, 8.43, 4.91], [5.01, 6.76, 9.89], [6.64, 11.14, 7.01], [0.74, 2.23, 9.64], [8.82, 7.68, 10.84], [3.42, 0.4, 7.1], [10.39, 10.87, 5.75], [3.12, 8.32, 7.48], [8.77, 2.12, 11.06]], "La": [[1.62, 5.55, 8.71], [7.34, 7.77, 7.38], [5.71, 1.48, 1.34], [10.72, 10.29, 1.73], [1.4, 10.17, 9.98], [3.54, 9.05, 1.43], [0.76, 6.67, 1.23], [6.86, 5.22, 2.34], [5.88, 2.7, 9.0], [5.71, 2.52, 5.04], [9.34, 5.14, 8.89], [0.93, 2.83, 6.14]], "O": [[3.17, 6.22, 10.83], [7.24, 6.76, 9.67], [5.46, 8.17, 2.98], [7.7, 3.17, 1.18], [3.18, 10.39, 3.38], [8.27, 3.11, 9.23], [1.57, 2.85, 3.73], [1.77, 7.94, 3.31], [10.92, 10.05, 8.06], [8.37, 9.41, 2.91], [10.32, 7.81, 2.06], [6.52, 9.43, 5.85], [6.91, 1.42, 3.32], [5.26, 4.78, 10.02], [1.37, 8.87, 0.69], [3.39, 7.23, 5.39], [3.07, 1.88, 5.67], [9.67, 3.38, 6.11], [1.23, 8.19, 6.11], [5.1, 0.29, 8.42], [2.09, 3.68, 9.88], [10.98, 6.11, 7.55], [5.07, 3.83, 7.05], [9.59, 8.68, 5.98], [10.18, 9.51, 10.77], [2.04, 1.47, 8.23], [8.13, 6.58, 4.01], [10.88, 1.18, 6.87], [3.63, 9.62, 5.89], [2.16, 5.05, 6.19], [10.98, 3.4, 8.36], [4.46, 2.36, 10.84], [7.12, 0.96, 10.61], [5.14, 0.47, 5.86], [10.34, 3.39, 2.81], [9.81, 1.0, 9.45], [10.34, 6.35, 10.73], [0.99, 0.69, 2.5], [8.75, 11.18, 7.09], [1.47, 7.91, 8.67], [2.06, 3.61, 1.23], [7.69, 7.07, 1.17], [4.06, 2.04, 3.06], [5.68, 10.44, 1.13], [1.33, 0.01, 5.36], [10.72, 6.3, 4.65], [10.66, 3.1, 11.14], [3.7, 10.26, 10.7], [9.56, 1.15, 1.46], [2.64, 10.13, 8.07], [8.25, 5.68, 6.85], [3.79, 6.36, 8.06], [4.91, 8.52, 8.68], [5.76, 6.83, 5.9], [9.59, 0.79, 4.42], [9.28, 8.09, 8.77], [5.34, 8.14, 0.04], [7.2, 1.87, 7.0], [11.06, 9.61, 4.11], [7.81, 3.86, 4.06], [4.66, 4.42, 1.65], [7.16, 9.97, 8.64], [1.91, 5.49, 3.14], [0.86, 0.92, 11.16], [4.54, 4.59, 4.38], [7.67, 9.41, 11.05]], "Zr": [[9.06, 5.07, 5.18], [9.17, 10.33, 9.21]]}}, "density": {"method": "The volume that VASP's r²SCAN+rVV10 gave after the learned potential's quench.", "known_error": "It was 4% from the measured density (root mean square) in 45 oxide glasses and dense films.", "g_per_cm3": 7.92}, "thermal_conductivity": {"method": "Calculated by the harmonic theory of Allen and Feldman, in r²SCAN+rVV10 without spin, by our plane-wave PAW DFT code. That relaxed the cell's atoms again at its volume, to 0.003 eV/Å, and found its force constants by perturbation theory, at 500 eV and Γ. They were interpolated to 4×4×4 wavevectors, with the long-ranged forces of the Born charges. A mode's diffusivity sums its couplings to the others by the heat flux, and we gave that sum's delta function a Gaussian's standard deviation of 0.98 meV, which is four spacings of the lower half of the modes. The modes have Bose–Einstein statistics, and the structure is frozen at every temperature. Anharmonicity, the long free paths of sound waves, any electrons' heat and a film's interfaces are left out.", "known_error": "It usually reads low, and it failed its check on films. For about 55 bulk oxide glasses at room temperature, it gave a median 0.8 of the measured value, and 0.65 to 1.1 for eight in ten. About a quarter of those were measured as diffusivities, which we multiplied by our own heat capacities. For 19 oxide and nitride films the median was 0.8 too, but that range was 0.5 to 1.6, and it predicted the changes between one laboratory's films no better than assuming none. In–Zn and In–Ga–Zn oxides read 0.45 to 0.75, and no oxide of Hf or Zr could be checked. Other temperatures are nearly unchecked, and the cold values can be much lower still, as Si₃N₄'s was at 100 K.", "at_300_k_w_per_m_k": 0.738, "along_x_y_and_z_at_300_k_w_per_m_k": [0.755, 0.726, 0.734], "by_temperature_w_per_m_k": {"100 K": 0.391, "150 K": 0.525, "200 K": 0.623, "250 K": 0.691, "300 K": 0.738, "400 K": 0.796, "500 K": 0.827, "600 K": 0.846}}, "dielectric_response": {"method": "Perturbation theory in r²SCAN+rVV10 by our DFT code, on a shifted 2×2×2 mesh, with the ions' part from the harmonic modes at Γ. One soft mode can dominate that part in a cell.", "known_error": "These weren't themselves checked against measurements. In 356 oxide cells both constants were a median 2% above those of a method in VASP, whose static constant erred by about 25% against measured oxides. That one was 1.6 to 1.8 times too high for five of nine films with much La or Zr, and only 0.4 to 0.6 of the four highest measured constants, those of Nb₂O₅, SrTa₂O₆, LaLuO₃ and a bismuth borate.", "electronic_dielectric_constant": 4.25, "static_dielectric_constant": 22.8, "mean_born_charges_e": {"Hf": 4.84, "La": 4.23, "O": -2.53, "Zr": 5.03}}, "notes_on_the_results": {"remarks": ["1 of the 6 melts showed Bragg peaks at first, and ended amorphous only when cooled again, faster."]}, "run_times": ["r²SCAN+rVV10 relaxation, perturbation theory with a field and Allen–Feldman sums in our DFT code (102 atoms): 818 s on 16 vCPUs (AMD EPYC)."]}